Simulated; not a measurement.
{"formula": "CaCu4Ag8", "space_group": "I4/mmm", "property": "orbital make-up of the electronic states", "method": {"name": "r²SCAN, with Löwdin's projections of the states", "program": "our DFT code", "known_error": "In our tests on 61 crystals, our DFT code and VASP agreed within 0.05 eV on a centre and 1 point on a share nine times in ten, but another choice of orbitals often changes a share by 10 to 60% of itself, and typically moves a centre by 0.1 eV, or by 0.3 for an early metal's d and 0.7 for a metal's p."}, "notes": ["Our DFT code projects the states on free atoms' orbitals, made orthogonal by Löwdin's method, and our own script averages over energy, so counts and shares are approximate.", "A shell's centre is the mean energy of the middle 80% of its filled states, over all its element's atoms, and its marks are the means around their 10% and 90% points. Its count includes its share of the bonds, so a formally empty shell has one too.", "Energies are from the Fermi level, and states are counted down to −12 eV. A shell may have gaps between its marks, so its centre is a mean and needn't be a level. Weight in a distant band can pull a mark far out, and the centre too.", "Densities of states are of both spins, and are converged to about 5%, except beside narrow peaks and in dips. Those at the Fermi level are averaged over about 0.1 eV, so beside a steep edge they take in its tail.", "The empty d shell of Ca is projected on for the shares, and not for the counts.", "The d shell of Ca is wide enough to take in part of the neighbours' states, so its weight at the Fermi level can be too high."], "caution": "Some of these results are doubtful; see the notes after them.", "values": {"filled_shells": {"Cu 3d": {"electrons_per_atom": 9.8, "centre_eV": -2.64, "lower_mark_eV": -4.1, "upper_mark_eV": -2.0}, "Ag 4d": {"electrons_per_atom": 9.9, "centre_eV": -5.0, "lower_mark_eV": -6.1, "upper_mark_eV": -3.4}}, "states_at_the_fermi_level_per_eV_per_atom": 0.29, "mean_states_per_eV_per_atom_in_ranges_from_the_fermi_level": {"−1.5 to 0 eV": 0.28, "−0.3 to 0 eV": 0.29, "0 to 0.3 eV": 0.3, "0 to 1.5 eV": 0.32}, "shares_at_the_fermi_level_percent": {"Cu 3d": 10, "Ca 3d": 9, "Ag 4d": 8, "the rest": 73}, "states_at_the_fermi_level_per_eV_per_atom_of_its_element": {"Ca 3d": 0.32, "Cu 3d": 0.094, "Ag 4d": 0.038}}, "structure": {"cell": {"a": 9.2, "c": 5.105}, "sites": [["Ca", "2a", 0, 0, 0], ["Cu", "8f", 0.25, 0.25, 0.25], ["Ag", "8i", 0.3481, 0, 0], ["Ag", "8j", 0.2816, 0.5, 0]], "relaxed_in": "r²SCAN", "starting_structure": "a calculated one from the Alexandria database"}, "ground_state": {"method": "r²SCAN", "program": "our DFT code", "energy_above_hull_meV_per_atom": 39, "magnetic_order": "none"}, "notes_on_the_results": {"notes": ["Within 1.5 eV of the Fermi level the density of states, per eV and atom and averaged over about 0.1 eV, is highest (0.37) at +1.10 eV. Within 1.5 eV of the Fermi level it is lowest (0.25) at −1.30 eV.", "The rest of the states lies in shells that aren't named, such as most elements' outer s, or in no orbital, as between the atoms. At the Fermi level it is so large that the named shells are a poor description. Most metals' empty p shells aren't projected on, so their neighbours' counts and shares take in part of that weight."]}, "run_times": {"this_property": ["Our DFT code, r²SCAN single point with density of states, 2 runs (13 atoms, 8×8×8 k-mesh, 15×15×15 k-mesh for the density of states): 70 s to 1.7 min each on 16 vCPUs (Intel Xeon).", "Of these, the runs added for the analysis of the shells (methods run: r²SCAN) used 27 vCPU-minutes.", "Of these, the runs added for the analysis of the Fermi level (methods run: r²SCAN) used 19 vCPU-minutes.", "A calculation may also rest on runs that weren't added for it."]}}